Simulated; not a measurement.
{"formula": "GdScO3", "space_group": "Pnma", "property": "relaxed structure and ground state", "method": {"name": "PBEsol", "program": "VASP 6.6.1", "in_general": "The crystal is relaxed with density functional theory in VASP, a plane-wave PAW code, using PBEsol, a GGA functional, with spin. DFT starts from a learned potential's guess (PET-MAD or PET-OMat) where that lies near the starting structure, and from the starting structure too where the guess goes far. A few collinear magnetic orders are tried wherever a moment survives, and the relaxation keeps the starting symmetry unless such an order lowers it. All this is at 0 K, for perfectly ordered crystals, without zero-point energy, spin–orbit coupling, a Hubbard U or long-range dispersion forces. VASP gives the energies, forces and stresses, and our own optimiser moves the atoms and the cell, with the stress corrected for the finite cutoff."}, "structure": {"cell": {"a": 5.717, "b": 7.9, "c": 5.447}, "sites": [["Gd", "4c", 0.061, 0.25, 0.4812], ["Sc", "4a", 0, 0, 0], ["O", "4c", 0.449, 0.25, 0.6235], ["O", "8d", 0.1958, 0.5648, 0.6935]], "relaxed_in": "PBEsol", "starting_structure": "a measured one from the Crystallography Open Database", "before_relaxation": {"space_group": "Pnma", "cell": {"a": 5.742, "b": 7.926, "c": 5.482}, "sites": [["Gd", "4c", 0.0594, 0.25, 0.4839], ["Sc", "4a", 0, 0, 0], ["O", "4c", 0.4494, 0.25, 0.6201], ["O", "8d", 0.1956, 0.5623, 0.6927]]}}, "values": {"volume_Å3_per_atom": 12.3, "density_g_per_cm3": 6.76, "formation_energy_eV_per_atom": -3.603, "band_gap_eV": 3.38, "least_direct_gap_eV": 3.38, "magnetic_order": "antiferromagnetic", "net_spin_moment_μB_per_formula_unit": 0.0, "largest_atomic_spin_moment_μB": 6.77}, "measured": ["Measured at an unlisted temperature: a = 5.742 Å, b = 7.926 Å and c = 5.482 Å (Zhurnal Neorganicheskoi Khimii 32, 2087, 1987; COD 1539552). The relaxed volume is 1.4% smaller. In the measured cell, the relaxed fractional coordinates put every atom within 0.02 Å of its measured place."], "notes_on_the_results": {"notes": ["Relaxed GdScO₃: space group Pnma, 20 atoms in the primitive cell, 12.30 Å³ per atom, 6.76 g/cm³", "Neighbours: Gd has 8 O at 2.25 to 2.85 Å [1 more O at 3.36 Å]. Sc has 6 O (2 at 2.07, 2 at 2.10 and 2 at 2.11 Å) [ScO₆ octahedron]. O1 has 2 Sc at 2.11 Å and 2 Gd at 2.25 and 2.35 Å. O2 has 2 Sc at 2.07 and 2.10 Å and 3 Gd (1 at 2.28, 1 at 2.56 and 1 at 2.85 Å). The shortest Gd–Sc distance is 3.20 Å, Gd–Gd 3.81 Å and Sc–Sc 3.95 Å.", "Formation energy: −3.603 eV per atom, from hcp Gd (space group P6_3/mmc, antiferromagnetic in PBEsol, unlike the real metal), hcp Sc (space group P6_3/mmc) and O₂ molecules.", "Magnetism: antiferromagnetic, with no net moment. Spins are opposed in all of the Gd–Gd pairs at 3.81 Å and in all at 4.02 Å. The spins form alternating (110) layers, 2.3 Å apart. The pairs that O bridges at over 140° are Gd–O–Gd at 5.26 Å (154°), all parallel. The moments within atomic spheres, whose radii are about 0.4 of each atom's shortest bond and so grow with it, are Gd ±6.77 μB.", "This is the lowest state found from 14 collinear starts. On the structure relaxed from parallel spins, rougher runs with fewer k-points give the states these energies in meV per Gd, by the share of Gd–Gd pairs that are opposed: this order (all at 3.81 Å, all at 4.02 Å, all at 4.09 Å and none at 5.26 Å), −3.1; all at 3.81 Å, half at 4.02 Å, all at 4.09 Å and half at 5.26 Å, −2.9; half at 3.81 Å, half at 4.02 Å, half at 4.09 Å and half at 5.26 Å, −2.3; all at 3.81 Å, none at 4.02 Å, all at 4.09 Å and all at 5.26 Å, −2.1; parallel, 0. With the full k-points, and relaxed only where that promised a gain, this state lies 3.1 meV per Gd below parallel spins. This order promised next to none, so its structure is the one to which the parallel start relaxed. The list leaves out further states, from −1.9 up.", "Band gap (PBEsol): 3.38 eV, direct, at Γ."]}, "run_times": {"this_calculation": ["VASP, PBEsol single point, 20 runs (spin-polarised): from 93 s (20 atoms, 24 k-points, light settings) to 7.7 min (40 atoms, 12 k-points, light settings) on 32 vCPUs, summing to 84 min.", "The learned potential PET-OMat, finite-difference Hessian to precondition DFT's relaxation (20 atoms): 10 s on 4 vCPUs (Intel Xeon).", "VASP, PBEsol relaxation (20 atoms, 24 k-points, spin-polarised, 3 steps): 5.8 min on 32 vCPUs (AMD EPYC).", "VASP, PBEsol single point with band energies (20 atoms, 90 k-points, bands at 74 k-points, spin-polarised): 8.5 min on 32 vCPUs (Intel Xeon).", "Together these used 52 vCPU-hours."]}}